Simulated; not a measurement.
{"formula": "LiN3", "space_group": "C2/m", "property": "relaxed structure and ground state", "method": {"name": "vdW-DF3-opt2", "program": "VASP 6.6.1", "in_general": "The crystal is relaxed with density functional theory in VASP, a plane-wave PAW code, using vdW-DF3-opt2, a nonlocal van der Waals functional, with spin. DFT starts from a learned potential's guess (PET-MAD or PET-OMat) where that lies near the starting structure, and from the starting structure too where the guess goes far. A few collinear magnetic orders are tried wherever a moment survives, and the relaxation keeps the starting symmetry unless such an order lowers it. All this is at 0 K, for perfectly ordered crystals, without zero-point energy, spin–orbit coupling or a Hubbard U. VASP gives the energies, forces and stresses, and our own optimiser moves the atoms and the cell, with the stress corrected for the finite cutoff."}, "values": {"volume_Å3_per_atom": 10.55, "density_g_per_cm3": 1.93, "formation_energy_eV_per_atom": -0.243, "band_gap_eV": 3.68, "least_direct_gap_eV": 4.1, "magnetic_order": "none"}, "structure": {"cell": {"a": 5.502, "b": 3.274, "c": 4.834, "beta": 104.31}, "sites": [["Li", "2a", 0, 0, 0], ["N", "2d", 0, 0.5, 0.5], ["N", "4i", 0.3829, 0, 0.26]], "relaxed_in": "vdW-DF3-opt2", "starting_structure": "a calculated one from the Materials Project", "before_relaxation": {"space_group": "C2/m", "cell": {"a": 5.503, "b": 3.269, "c": 4.84, "beta": 104.78}, "sites": [["Li", "2a", 0, 0, 0], ["N", "2d", 0, 0.5, 0.5], ["N", "4i", 0.3846, 0, 0.2592]]}}, "notes_on_the_results": {"notes": ["Relaxed LiN₃: space group C2/m, 4 atoms in the primitive cell, 10.55 Å³ per atom, 1.93 g/cm³", "Neighbours: Li has 6 N (2 at 2.17 and 4 at 2.25 Å) [LiN₆ octahedron, angles 87 to 93°]. N1 has 2 N at 1.18 Å (180° apart). N2 has 1 N at 1.18 Å and 3 Li (1 at 2.17 and 2 at 2.25 Å). The shortest Li–Li distance is 3.20 Å.", "Formation energy: −0.243 eV per atom, from bcc Li (space group Im-3m) and N₂ molecules.", "Magnetism: no moments survive from a start with parallel spins.", "Band gap (vdW-DF3-opt2): 3.68 eV, indirect, from the zone-boundary point k = (0, 0, 0.5) to the zone-boundary point k = (1, 0, −0.5). The least direct gap is 4.10 eV, at the zone-boundary point k = (0.5, 0.5, −0.5). Here k is in the reciprocal axes of the conventional cell."]}, "run_times": {"this_calculation": ["VASP, vdW-DF3-opt2 single point, 2 runs (4 atoms): 12 s (108 k-points, spin-polarised, light settings) and 19 s (486 k-points) on 16 vCPUs (AMD EPYC).", "The learned potential PET-OMat, finite-difference Hessian to precondition DFT's relaxation (4 atoms): 10 s on 4 vCPUs (AMD EPYC).", "VASP, vdW-DF3-opt2 relaxation (4 atoms, 108 k-points, 8 steps): 67 s on 16 vCPUs (Intel Xeon).", "VASP, vdW-DF3-opt2 single point with band energies (4 atoms, 196 k-points, bands at 463 k-points): 48 s on 16 vCPUs (Intel Xeon).", "Together these used 40 vCPU-minutes."]}}